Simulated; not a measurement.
{"formula": "Cs2ZnZrS4", "space_group": "Fddd", "property": "band gap", "method": {"name": "HSE06, without phonons or spin–orbit coupling, but for the values that name the coupling", "program": "dft", "known_error": "In our tests on crystals other than halides to which it gave 4 to 6 eV, HSE06 missed 14 measured band gaps by 0.4 eV on average, nearly always too narrow, and 28 edges of absorption by as much, either way."}, "structure": {"origin_choice": 2, "cell": {"a": 5.891, "b": 13.97, "c": 24.94}, "sites": [["Cs", "16g", 0.125, 0.125, 0.4478], ["Zn", "8a", 0.125, 0.125, 0.125], ["Zr", "8b", 0.125, 0.125, 0.625], ["S", "32h", 0.1199, 0.2792, 0.3226]], "relaxed_in": "r²SCAN+rVV10", "starting_structure": "a calculated one from the Alexandria database"}, "values": {"band_gap_eV": 4.07, "gap_type": "direct", "valence_top_at": "Γ", "conduction_bottom_at": "Γ", "least_direct_gap_eV": 4.07, "band_gap_with_spin_orbit_eV": 4.07}, "ground_state": {"method": "r²SCAN+rVV10", "program": "dft", "energy_above_hull_meV_per_atom": 69, "band_gap_eV": 3.41, "magnetic_order": "none"}, "notes_on_the_results": {"notes": ["Spin–orbit coupling doesn't change the gap in r²SCAN on this structure, and so is taken not to change HSE06's."]}, "run_times": {"this_property": ["HSE06 single point with band energies (16 atoms, 15 k-points, bands at 6 k-points): 26 s on 16 vCPUs (Intel Xeon).", "r²SCAN single point, 2 runs (16 atoms): 15 s (20 k-points) and 35 s (80 k-points) on 4 vCPUs (Intel Xeon).", "r²SCAN single point with band energies (16 atoms, 20 k-points, bands at 45 k-points): 12 s on 16 vCPUs (Intel Xeon).", "r²SCAN single point with band energies (16 atoms, 20 k-points, bands at 4 k-points): 14 s on 4 vCPUs (Intel Xeon).", "r²SCAN+SOC single point with band energies (16 atoms, 20 k-points, with a search for the band edges over many further k-points): 37 s on 16 vCPUs (Intel Xeon).", "Together these used 24 vCPU-minutes.", "Of these, the runs added for a study of the band edges with spin–orbit coupling (methods run: r²SCAN, r²SCAN+SOC) used 17 vCPU-minutes.", "A calculation may also rest on runs that weren't added for it."]}}